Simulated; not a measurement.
{"formula": "NiMn2V3(PO4)6", "space_group": "R3", "property": "orbital make-up of the electronic states", "method": {"name": "r²SCAN+U (U = 2.4 eV on Ni, 1.7 eV on Mn and 1 eV on V), with Löwdin's projections of the states", "program": "our DFT code", "known_error": "In our tests on eleven compounds of Cr to Ni, VASP's U, which acts on other orbitals than our DFT code's, gave the d states 1 to 9 points more of the valence edge, in one made the lowest empty state another band's, and moved the d states' centre up by up to 0.4 eV and the anion's p down by up to 0.6 in the five where those were compared, while another choice of orbitals often changes a share by 10 to 60% of itself."}, "notes": ["Our DFT code projects the states on free atoms' orbitals, made orthogonal by Löwdin's method, and our own script averages over energy, so counts and shares are approximate.", "A shell's centre is the mean energy of the middle 80% of its filled states, over all its element's atoms, and its marks are the means around their 10% and 90% points. Its count includes its share of the bonds, so a formally empty shell has one too.", "What a shell has below the lowest energy that is counted, as in the 2s bands of N, O and F, is left out, so its count can be short.", "Energies are from the valence-band top, and states are counted down to −12 eV. A shell may have gaps between its marks, so its centre is a mean and needn't be a level. Weight in a distant band can pull a mark far out, and the centre too.", "The U lowers the filled states of the shell that it acts on and raises the empty ones, so these figures depend on its size.", "The shares of the highest filled and the lowest empty state are means over any states that are degenerate with them. Those within 0.3 eV can differ, since a flatter band nearby can outweigh that state.", "The rest of the states lies in shells that aren't named, such as most elements' outer s, or in no orbital, as between the atoms. Most metals' empty p shells aren't projected on, so their neighbours' counts and shares take in part of that weight.", "The remaining notes are on the crystal's structure and ground state.", "In our tests on oxides, the gap in r²SCAN with a U missed measured ones by 0.5 eV on average, and was about as often too wide as too narrow.", "r²SCAN+U can choose the wrong magnetic order, or give one to a crystal that really has none."], "caution": "The crystal's structure or ground state is in some doubt; see the notes after the results.", "structure": {"cell": {"a": 8.523, "c": 20.714}, "sites": [["Ni", "3a", 0, 0, 0.0017], ["Mn", "3a", 0, 0, 0.1404], ["Mn", "3a", 0, 0, 0.6419], ["V", "3a", 0, 0, 0.2862], ["V", "3a", 0, 0, 0.4979], ["V", "3a", 0, 0, 0.7888], ["P", "9b", 0.0005, 0.2924, 0.8948], ["P", "9b", 0.0034, 0.7113, 0.3934], ["O", "9b", 0.0057, 0.8121, 0.3314], ["O", "9b", 0.0042, 0.1918, 0.8328], ["O", "9b", 0.0229, 0.8257, 0.4531], ["O", "9b", 0.0044, 0.1766, 0.5601], ["O", "9b", 0.0321, 0.8347, 0.0688], ["O", "9b", 0.1388, 0.4573, 0.6224], ["O", "9b", 0.1749, 0.4813, 0.889], ["O", "9b", 0.1722, 0.6884, 0.3887]], "relaxed_in": "r²SCAN+U (U = 2.4 eV on Ni, 1.7 eV on Mn and 1 eV on V)", "starting_structure": "a calculated one from the Materials Project"}, "values": {"filled_shells": {"Ni 3d": {"electrons_per_atom": 8.2, "centre_eV": -2.11, "lower_mark_eV": -5.2, "upper_mark_eV": -0.6}, "Mn 3d": {"electrons_per_atom": 5.1, "centre_eV": -2.3, "lower_mark_eV": -4.8, "upper_mark_eV": -0.5}, "V 3d": {"electrons_per_atom": 2.9, "centre_eV": -3.64, "lower_mark_eV": -7.7, "upper_mark_eV": -0.1}, "P 3p": {"electrons_per_atom": 1.0, "centre_eV": -6.02, "lower_mark_eV": -7.4, "upper_mark_eV": -2.9}, "O 2p": {"electrons_per_atom": 5.0, "centre_eV": -3.85, "lower_mark_eV": -7.5, "upper_mark_eV": -1.2}}, "shares_within_0.3_eV_of_the_valence_band_top_percent": {"V 3d": 45, "O 2p": 35, "Mn 3d": 12, "Ni 3d": 3, "P 3p": 1, "the rest": 4}, "shares_within_0.3_eV_of_the_conduction_band_bottom_percent": {"V 3d": 74, "O 2p": 21, "P 3p": 1, "the rest": 3}, "shares_of_the_highest_filled_state_percent": {"V 3d": 65, "O 2p": 30, "P 3p": 1, "the rest": 4}, "shares_of_the_lowest_empty_state_percent": {"V 3d": 77, "O 2p": 18, "P 3p": 2, "the rest": 3}, "other_spins_edge_below_the_valence_band_top_eV": 0.21, "other_spins_edge_above_the_conduction_band_bottom_eV": 0.0, "top_and_bottom_have_opposite_spins": true}, "ground_state": {"method": "r²SCAN+U", "program": "our DFT code", "energy_above_hull_meV_per_atom": 22, "magnetic_order": "ferrimagnetic"}, "notes_on_the_results": {"notes": ["The remaining notes are on the crystal's structure and ground state.", "The electrons with a U may settle in several states, and this is the lowest that a search found in this cell."]}, "run_times": {"this_property": ["Our DFT code, r²SCAN+U single point with density of states (36 atoms, 4×4×4 k-mesh, 8×8×8 k-mesh for the density of states, spin-polarised): 3.9 min on 16 vCPUs (AMD EPYC)."]}}